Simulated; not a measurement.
{"formula": "Mg2Ru5AlB2", "space_group": "P4/mbm", "property": "orbital make-up of the electronic states", "method": {"name": "r²SCAN, with Löwdin's projections of the states", "program": "our DFT code", "known_error": "In our tests on 61 crystals, our DFT code and VASP agreed within 0.05 eV on a centre and 1 point on a share nine times in ten, but another choice of orbitals often changes a share by 10 to 60% of itself, and typically moves a centre by 0.1 eV, or by 0.3 for an early metal's d and 0.7 for a metal's p."}, "notes": ["Our DFT code projects the states on free atoms' orbitals, made orthogonal by Löwdin's method, and our own script averages over energy, so counts and shares are approximate.", "A shell's centre is the mean energy of the middle 80% of its filled states, over all its element's atoms, and its marks are the means around their 10% and 90% points. Its count includes its share of the bonds, so a formally empty shell has one too.", "Energies are from the Fermi level, and states are counted down to −12 eV, or −17 for Al 3p and B 2p. A shell may have gaps between its marks, so its centre is a mean and needn't be a level. Weight in a distant band can pull a mark far out, and the centre too.", "Densities of states are of both spins, and are converged to about 5%, except beside narrow peaks and in dips. Those at the Fermi level are averaged over about 0.1 eV, so beside a steep edge they take in its tail.", "The rest of the states lies in shells that aren't named, such as most elements' outer s, or in no orbital, as between the atoms. Most metals' empty p shells aren't projected on, so their neighbours' counts and shares take in part of that weight."], "caution": "The crystal's structure or ground state is in some doubt; see the notes after the results.", "structure": {"cell": {"a": 9.352, "c": 2.923}, "sites": [["Mg", "4g", 0.1762, 0.6762, 0], ["Ru", "2c", 0, 0.5, 0.5], ["Ru", "8j", 0.0685, 0.214, 0.5], ["Al", "2a", 0, 0, 0], ["B", "4g", 0.3742, 0.8742, 0]], "relaxed_in": "r²SCAN", "starting_structure": "a calculated one from the Alexandria database"}, "values": {"filled_shells": {"Ru 4d": {"electrons_per_atom": 7.5, "centre_eV": -2.43, "lower_mark_eV": -5.2, "upper_mark_eV": -0.5}, "Al 3p": {"electrons_per_atom": 2.2, "centre_eV": -3.41, "lower_mark_eV": -6.4, "upper_mark_eV": -0.9}, "B 2p": {"electrons_per_atom": 2.4, "centre_eV": -4.16, "lower_mark_eV": -6.0, "upper_mark_eV": -1.5}}, "states_at_the_fermi_level_per_eV_per_atom": 0.71, "mean_states_per_eV_per_atom_in_ranges_from_the_fermi_level": {"−1.5 to 0 eV": 0.98, "−0.3 to 0 eV": 0.89, "0 to 0.3 eV": 0.64, "0 to 1.5 eV": 0.41}, "shares_at_the_fermi_level_percent": {"Ru 4d": 84, "B 2p": 4, "Al 3p": 3, "the rest": 8}, "states_at_the_fermi_level_per_eV_per_atom_of_its_element": {"Ru 4d": 1.19, "Al 3p": 0.24, "B 2p": 0.16}}, "ground_state": {"method": "r²SCAN", "program": "our DFT code", "energy_above_hull_meV_per_atom": 89, "magnetic_order": "ferromagnetic"}, "notes_on_the_results": {"notes": ["Within 1.5 eV of the Fermi level the density of states, per eV and atom and averaged over about 0.1 eV, is highest (1.16) at −1.10 eV. Within 1.5 eV of the Fermi level it is lowest (0.15) at +1.40 eV.", "The remaining notes are on the crystal's structure and ground state.", "DFT often gives a metal weak moments that the real one lacks, so this one's may not be real.", "The ground state leaves out spin–orbit coupling, which is strong on Ru, and can change or remove the moments, and with them the order and any gap."]}, "run_times": {"this_property": ["Our DFT code, r²SCAN single point with density of states (20 atoms, 192 k-points, 1,078-point k-mesh for the density of states, spin-polarised): 2.8 min on 16 vCPUs (Intel Xeon)."]}}